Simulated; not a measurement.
{"formula": "BaPaNbO6", "space_group": "P-31c", "property": "Bader charges", "method": {"name": "r²SCAN, with Bader's analysis of the density", "program": "our DFT code", "known_error": "In our tests on over 100 crystals, our DFT code's and VASP's mean charges of an element differed by 0.01 e in the median, and by about 0.3 e at most, in perchlorates, where our DFT code's match a calculation with all the electrons."}, "notes": ["A Bader charge is not an oxidation state: in a salt it's usually smaller, and in an alloy it also counts how the atoms share the space.", "Our own script averages the atoms' charges, and gives any maximum of the density on a bond between two like atoms of a non-metal or metalloid to those atoms.", "The values leave out spin–orbit coupling.", "The remaining notes are on the crystal's structure and ground state.", "Few compounds of Pa have been made, so a missing competing phase is likelier than usual.", "Where empty 5f levels set the gap, that in r²SCAN can be far narrower than a hybrid functional's, and we haven't tested it against measurement.", "With spin–orbit coupling a gap in r²SCAN is usually too narrow, so it needn't be nearer the real one than the gap without."], "values": {"mean_charges_e": {"Ba": 1.7, "Pa": 2.93, "Nb": 2.83, "O": -1.24}, "mean_basin_volumes_Å3": {"Ba": 26.4, "Pa": 16.4, "Nb": 9.1, "O": 17.1}}, "structure": {"cell": {"a": 5.679, "c": 11.046}, "sites": [["Ba", "2b", 0, 0, 0], ["Pa", "2c", "1/3", "2/3", 0.25], ["Nb", "2d", "2/3", "1/3", 0.25], ["O", "12i", 0.0225, 0.3943, 0.6501]], "relaxed_in": "r²SCAN", "starting_structure": "a calculated one from the Alexandria database"}, "ground_state": {"method": "r²SCAN", "program": "our DFT code", "energy_above_hull_meV_per_atom": 53, "magnetic_order": "none"}, "run_times": {"this_property": ["Our DFT code, r²SCAN single point with Bader charges (18 atoms, 196 k-points): 36 s on 4 vCPUs (Intel Xeon)."]}}